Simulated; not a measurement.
{"formula": "GeTa2Te4", "space_group": "P2_1/c", "property": "electric field gradients and quadrupole couplings", "method": {"name": "r²SCAN+rVV10", "program": "dft", "known_error": "In our tests on 74 crystals, 83 quadrupole couplings of various elements lay typically 10% from the measured ones, and within 25% four times in five, though small ones can be far off."}, "notes": ["The gradients are for atoms at rest. Vzz is the tensor's principal value of largest size. A coupling is the size of eQVzz/h, for the isotope's tabulated quadrupole moment Q (Stone, IAEA, INDC(NDS)-0833, 2021). A site's number counts its element's sites in the structure's order.", "Spin–orbit coupling is left out, which can move the gradients at and beside Ta and Te. In our tests it moved some heavy elements' by next to nothing, and Bi's in Bi₂Se₃ by over half."], "caution": "The crystal's structure or ground state is in some doubt; see the notes after the results.", "structure": {"cell": {"a": 6.471, "b": 7.904, "c": 15.128, "beta": 107.49}, "sites": [["Ge", "4e", 0.25, 0.1251, 0.2504], ["Ta", "4e", 0.1439, 0.0335, 0.7497], ["Ta", "4e", 0.3562, 0.7164, 0.75], ["Te", "4e", 0.0567, 0.2426, 0.3815], ["Te", "4e", 0.127, 0.7405, 0.3812], ["Te", "4e", 0.373, 0.5089, 0.1184], ["Te", "4e", 0.4423, 0.0088, 0.119]], "relaxed_in": "r²SCAN+rVV10", "starting_structure": "a guess, made by putting other elements into another crystal's structure, and relaxing or resizing it with learned potentials"}, "values": {"sites": {"Ge": {"Vzz_1e21_V_per_m2": -21.3, "asymmetry": 0.63, "Vzz_axis": "at 36° to its shortest bond (to Ta)", "isotope": "73Ge", "quadrupole_coupling_size_MHz": 101, "highest_NQR_line_MHz": 16.2}, "Ta1": {"Vzz_1e21_V_per_m2": -24.2, "asymmetry": 0.34, "isotope": "181Ta", "quadrupole_coupling_size_MHz": 1859, "highest_NQR_line_MHz": 394}, "Ta2": {"Vzz_1e21_V_per_m2": -24.4, "asymmetry": 0.35, "isotope": "181Ta", "quadrupole_coupling_size_MHz": 1867, "highest_NQR_line_MHz": 395}, "Te1": {"Vzz_1e21_V_per_m2": -17.7, "asymmetry": 0.49}, "Te2": {"Vzz_1e21_V_per_m2": -17.6, "asymmetry": 0.48}, "Te3": {"Vzz_1e21_V_per_m2": -17.5, "asymmetry": 0.49}, "Te4": {"Vzz_1e21_V_per_m2": -17.8, "asymmetry": 0.51}}}, "ground_state": {"method": "r²SCAN+rVV10", "program": "dft", "energy_above_hull_meV_per_atom": 0, "magnetic_order": "none"}, "notes_on_the_results": {"notes": ["By Löwdin's projections, Ge's p orbital along the axis of Vzz holds 1.18 electrons, and the two across it 0.79 each on average. These counts move charge from anions to cations, so they compare only between sites with like neighbours, and to about 0.03 electron. In our tests such counts followed large changes of a gradient, but not always those of about 10%.", "At Ta1, Ta2, Te1, Te2, Te3 and Te4, a coarser mesh of k-points may change the gradient by up to a quarter, or by 0.04 × 10²¹ V/m² where it is small.", "The remaining notes are on the crystal's structure and ground state.", "The ground state's bands, in r²SCAN+rVV10, touch or overlap only slightly, and that functional can close a real gap."]}, "run_times": {"this_property": ["r²SCAN+rVV10 single point with electric field gradients, 2 runs (28 atoms): 42 s (72 k-points) and 58 s (144 k-points) on 16 vCPUs (AMD EPYC).", "r²SCAN+rVV10 single point (28 atoms, 140 k-points): 86 s on 16 vCPUs (AMD EPYC).", "Together these used 50 vCPU-minutes."]}}